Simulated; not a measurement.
{"material": "amorphous Y₀.₈Ta₀.₂O₁.₀₃N₀.₄₄ on 4H-SiC", "family": "amorphous insulators on GaN and silicon carbide", "design": {"channel": "4H-SiC", "host": "Y", "guest": "Ta", "share": 0.2, "nitrogen": 0.3}, "what": "one periodic stack of amorphous Y₀.₈Ta₀.₂O₁.₀₃N₀.₄₄ and 4H-SiC(0001), with two interfaces", "formula": "Ta8Y31C120H24N21O47Si120", "method": "Quenched from the melt with the learned potential PET-MAD, and partly relaxed in r²SCAN with the channel's inner planes held. The barriers use this stack's line-up, HSE06 edges for the channel, and dielectric-dependent PBE0 edges for the vibrating glass. The channel is two mirrored halves, whose backs are capped with hydrogen and face each other across a gap.", "check_against_measurements": {"summary": "Barriers for holes were compared with 18 photoemission values from three groups, mostly of simple oxides on GaN. A change of insulator within one group's values was 0.63 eV off, against 1.03 eV for predicting no change, but among the metal oxides alone it was hardly better than predicting no change. Barriers for electrons failed the same check (1.6 eV off, no better than no change), and oxynitrides, the interface's own dipole and the other properties are unchecked.", "properties": {"barrier for holes": {"bar": "missed, with an error in a change of 0.63 eV, where 0.5 was allowed and predicting no change gives 1.03", "least_change_taken_as_resolved": "0.65 eV"}}, "failed": {"barrier for electrons": "an error in a change of 1.63 eV, against a bar of 0.50 and 1.60 for predicting no change"}}, "known_limit": "Against 12 measured cases on GaN and SiC, ten of this method's conduction edges were within about 0.8 eV, as often high as low. MgO's was about 3 eV too low, and that of an oxide of Al and Ti 1.5 eV too high. So a change in the barrier for electrons between insulators was no better than predicting none.", "caveats": ["By our own rule, a cell is partly crystallised if its cations' strongest Bragg peak is over half a perfect crystal's. Glassy ones have 0.15 to 0.4 of it, and some lie between.", "The hybrid's gaps of these glasses can miss those of real films by about 2 eV either way. Silica's is 9.9 eV against a measured 8.9 (Afanas'ev and Stesmans, 2000), and MgO's barriers on GaN are 2.3 eV for holes and 0.1 for electrons, against a measured 1.2 and 2.8 (Supardan and colleagues, 2019)."], "quench_ps": 14.1, "partly_crystallised": false, "strongest_bragg_peak_of_the_cations": 0.324, "barriers_ev": {"electrons": -0.4, "holes": 1.485}, "r2scan_gap_at_one_k_point_ev": 2.182, "largest_force_left_ev_angstrom": 0.132, "structure_from_learned_potential": {"lattice_angstrom": [[9.228, 5.328, 0.0], [-9.228, 5.328, 0.0], [0.0, 0.0, 45.64]], "sites_fractional": [["Si", 0.0028, 0.5008, 0.6034], ["Si", 0.1687, 0.8351, 0.6012], ["Si", 0.9955, 0.9967, 0.6018], ["Si", 0.1599, 0.3301, 0.6035], ["Si", 0.3342, 0.668, 0.5998], ["Si", 0.3333, 0.1703, 0.6013], ["Si", 0.5005, 0.5011, 0.6], ["Si", 0.6623, 0.835, 0.5993], ["Si", 0.5028, 0.0094, 0.5997], ["Si", 0.6722, 0.3394, 0.6011], ["Si", 0.8346, 0.6699, 0.5987], ["Si", 0.8296, 0.1644, 0.6], ["C", 0.1669, 0.6677, 0.5874], ["C", 0.3328, 0.0034, 0.5871], ["C", 0.1637, 0.1655, 0.5883], ["C", 0.3309, 0.4979, 0.5875], ["C", 0.4989, 0.8376, 0.5864], ["C", 0.5014, 0.3346, 0.5873], ["C", 0.6656, 0.6691, 0.5865], ["C", 0.8316, 0.9981, 0.5866], ["C", 0.6686, 0.1723, 0.586], ["C", 0.8374, 0.5037, 0.587], ["C", 0.0024, 0.8357, 0.5869], ["C", 0.998, 0.3332, 0.5877], ["Si", 0.1661, 0.6664, 0.5458], ["Si", 0.3329, 0.0006, 0.5455], ["Si", 0.1659, 0.1665, 0.5462], ["Si", 0.3321, 0.4988, 0.5458], ["Si", 0.4997, 0.8341, 0.545], ["Si", 0.5001, 0.3331, 0.5456], ["Si", 0.6662, 0.6671, 0.545], ["Si", 0.8333, 0.9997, 0.5452], ["Si", 0.6672, 0.1682, 0.5451], ["Si", 0.8345, 0.5002, 0.5456], ["Si", 0.001, 0.8341, 0.5454], ["Si", 0.9999, 0.3338, 0.5461], ["C", 0.1667, 0.5, 0.5316], ["C", 0.3333, 0.8333, 0.5316], ["C", 0.1667, 1.0, 0.5316], ["C", 0.3333, 0.3333, 0.5316], ["C", 0.5, 0.6667, 0.5316], ["C", 0.5, 0.1667, 0.5316], ["C", 0.6667, 0.5, 0.5316], ["C", 0.8333, 0.8333, 0.5316], ["C", 0.6667, 1.0, 0.5316], ["C", 0.8333, 0.3333, 0.5316], ["C", 0.0, 0.6667, 0.5316], ["C", 0.0, 0.1667, 0.5316], ["Si", 0.1667, 0.5, 0.4901], ["Si", 0.3333, 0.8333, 0.4901], ["Si", 0.1667, 1.0, 0.4901], ["Si", 0.3333, 0.3333, 0.4901], ["Si", 0.5, 0.6667, 0.4901], ["Si", 0.5, 0.1667, 0.4901], ["Si", 0.6667, 0.5, 0.4901], ["Si", 0.8333, 0.8333, 0.4901], ["Si", 0.6667, 1.0, 0.4901], ["Si", 0.8333, 0.3333, 0.4901], ["Si", 0.0, 0.6667, 0.4901], ["Si", 0.0, 0.1667, 0.4901], ["C", 0.1667, 0.6667, 0.4763], ["C", 0.3333, 0.0, 0.4763], ["C", 0.1667, 0.1667, 0.4763], ["C", 0.3333, 0.5, 0.4763], ["C", 0.5, 0.8333, 0.4763], ["C", 0.5, 0.3333, 0.4763], ["C", 0.6667, 0.6667, 0.4763], ["C", 0.8333, 0.0, 0.4763], ["C", 0.6667, 0.1667, 0.4763], ["C", 0.8333, 0.5, 0.4763], ["C", 0.0, 0.8333, 0.4763], ["C", 0.0, 0.3333, 0.4763], ["Si", 0.1667, 0.6667, 0.4349], ["Si", 0.3333, 0.0, 0.4349], ["Si", 0.1667, 0.1667, 0.4349], ["Si", 0.3333, 0.5, 0.4349], ["Si", 0.5, 0.8333, 0.4349], ["Si", 0.5, 0.3333, 0.4349], ["Si", 0.6667, 0.6667, 0.4349], ["Si", 0.8333, 0.0, 0.4349], ["Si", 0.6667, 0.1667, 0.4349], ["Si", 0.8333, 0.5, 0.4349], ["Si", 0.0, 0.8333, 0.4349], ["Si", 0.0, 0.3333, 0.4349], ["C", 1.0, 0.5, 0.4213], ["C", 0.1667, 0.8333, 0.4213], ["C", 0.0, 0.0, 0.4213], ["C", 0.1667, 0.3333, 0.4213], ["C", 0.3333, 0.6667, 0.4213], ["C", 0.3333, 0.1667, 0.4213], ["C", 0.5, 0.5, 0.4213], ["C", 0.6667, 0.8333, 0.4213], ["C", 0.5, 1.0, 0.4213], ["C", 0.6667, 0.3333, 0.4213], ["C", 0.8333, 0.6667, 0.4213], ["C", 0.8333, 0.1667, 0.4213], ["Si", 1.0, 0.5, 0.3798], ["Si", 0.1667, 0.8333, 0.3798], ["Si", 0.0, 0.0, 0.3798], ["Si", 0.1667, 0.3333, 0.3798], ["Si", 0.3333, 0.6667, 0.3798], ["Si", 0.3333, 0.1667, 0.3798], ["Si", 0.5, 0.5, 0.3798], ["Si", 0.6667, 0.8333, 0.3798], ["Si", 0.5, 1.0, 0.3798], ["Si", 0.6667, 0.3333, 0.3798], ["Si", 0.8333, 0.6667, 0.3798], ["Si", 0.8333, 0.1667, 0.3798], ["C", 0.1667, 0.6667, 0.366], ["C", 0.3333, 0.0, 0.366], ["C", 0.1667, 0.1667, 0.366], ["C", 0.3333, 0.5, 0.366], ["C", 0.5, 0.8333, 0.366], ["C", 0.5, 0.3333, 0.366], ["C", 0.6667, 0.6667, 0.366], ["C", 0.8333, 0.0, 0.366], ["C", 0.6667, 0.1667, 0.366], ["C", 0.8333, 0.5, 0.366], ["C", 0.0, 0.8333, 0.366], ["C", 0.0, 0.3333, 0.366], ["H", 0.1667, 0.6667, 0.3425], ["H", 0.3333, 0.0, 0.3425], ["H", 0.1667, 0.1667, 0.3425], ["H", 0.3333, 0.5, 0.3425], ["H", 0.5, 0.8333, 0.3425], ["H", 0.5, 0.3333, 0.3425], ["H", 0.6667, 0.6667, 0.3425], ["H", 0.8333, 0.0, 0.3425], ["H", 0.6667, 0.1667, 0.3425], ["H", 0.8333, 0.5, 0.3425], ["H", 0.0, 0.8333, 0.3425], ["H", 0.0, 0.3333, 0.3425], ["Si", 0.995, 0.4992, 0.001], ["Si", 0.1646, 0.8296, 0.999], ["Si", 0.0016, 0.0013, 0.0015], ["Si", 0.1664, 0.3295, 0.0019], ["Si", 0.3286, 0.6592, 0.9974], ["Si", 0.3307, 0.1672, 0.0004], ["Si", 0.5035, 0.5033, 0.0016], ["Si", 0.6655, 0.8323, 0.9973], ["Si", 0.4988, 0.9978, 0.9963], ["Si", 0.6598, 0.3327, 0.9977], ["Si", 0.8319, 0.6668, 0.0002], ["Si", 0.8374, 0.174, 0.998], ["C", 0.1661, 0.6656, 0.0129], ["C", 0.3315, 0.9976, 0.0121], ["C", 0.1652, 0.1634, 0.0154], ["C", 0.3335, 0.4994, 0.0142], ["C", 0.4978, 0.83, 0.0113], ["C", 0.498, 0.3329, 0.0144], ["C", 0.67, 0.672, 0.014], ["C", 0.8318, 0.0016, 0.012], ["C", 0.6656, 0.1671, 0.0115], ["C", 0.8275, 0.4986, 0.0134], ["C", 0.0002, 0.8322, 0.0136], ["C", 0.9997, 0.3349, 0.0144], ["Si", 0.1674, 0.6669, 0.0548], ["Si", 0.3332, 0.9992, 0.0543], ["Si", 0.1666, 0.166, 0.0559], ["Si", 0.3335, 0.5005, 0.0552], ["Si", 0.4998, 0.8326, 0.0538], ["Si", 0.4999, 0.333, 0.0552], ["Si", 0.6675, 0.6683, 0.0552], ["Si", 0.8322, 0.0002, 0.0544], ["Si", 0.6664, 0.1668, 0.0538], ["Si", 0.8315, 0.4992, 0.0549], ["Si", 0.0004, 0.833, 0.0552], ["Si", 0.9994, 0.3334, 0.0553], ["C", 0.1667, 0.5, 0.0688], ["C", 0.3333, 0.8333, 0.0688], ["C", 0.1667, 1.0, 0.0688], ["C", 0.3333, 0.3333, 0.0688], ["C", 0.5, 0.6667, 0.0688], ["C", 0.5, 0.1667, 0.0688], ["C", 0.6667, 0.5, 0.0688], ["C", 0.8333, 0.8333, 0.0688], ["C", 0.6667, 1.0, 0.0688], ["C", 0.8333, 0.3333, 0.0688], ["C", 0.0, 0.6667, 0.0688], ["C", 0.0, 0.1667, 0.0688], ["Si", 0.1667, 0.5, 0.1103], ["Si", 0.3333, 0.8333, 0.1103], ["Si", 0.1667, 1.0, 0.1103], ["Si", 0.3333, 0.3333, 0.1103], ["Si", 0.5, 0.6667, 0.1103], ["Si", 0.5, 0.1667, 0.1103], ["Si", 0.6667, 0.5, 0.1103], ["Si", 0.8333, 0.8333, 0.1103], ["Si", 0.6667, 1.0, 0.1103], ["Si", 0.8333, 0.3333, 0.1103], ["Si", 0.0, 0.6667, 0.1103], ["Si", 0.0, 0.1667, 0.1103], ["C", 0.1667, 0.6667, 0.1242], ["C", 0.3333, 0.0, 0.1242], ["C", 0.1667, 0.1667, 0.1242], ["C", 0.3333, 0.5, 0.1242], ["C", 0.5, 0.8333, 0.1242], ["C", 0.5, 0.3333, 0.1242], ["C", 0.6667, 0.6667, 0.1242], ["C", 0.8333, 0.0, 0.1242], ["C", 0.6667, 0.1667, 0.1242], ["C", 0.8333, 0.5, 0.1242], ["C", 0.0, 0.8333, 0.1242], ["C", 0.0, 0.3333, 0.1242], ["Si", 0.1667, 0.6667, 0.1655], ["Si", 0.3333, 0.0, 0.1655], ["Si", 0.1667, 0.1667, 0.1655], ["Si", 0.3333, 0.5, 0.1655], ["Si", 0.5, 0.8333, 0.1655], ["Si", 0.5, 0.3333, 0.1655], ["Si", 0.6667, 0.6667, 0.1655], ["Si", 0.8333, 0.0, 0.1655], ["Si", 0.6667, 0.1667, 0.1655], ["Si", 0.8333, 0.5, 0.1655], ["Si", 0.0, 0.8333, 0.1655], ["Si", 0.0, 0.3333, 0.1655], ["C", 1.0, 0.5, 0.1792], ["C", 0.1667, 0.8333, 0.1792], ["C", 0.0, 0.0, 0.1792], ["C", 0.1667, 0.3333, 0.1792], ["C", 0.3333, 0.6667, 0.1792], ["C", 0.3333, 0.1667, 0.1792], ["C", 0.5, 0.5, 0.1792], ["C", 0.6667, 0.8333, 0.1792], ["C", 0.5, 1.0, 0.1792], ["C", 0.6667, 0.3333, 0.1792], ["C", 0.8333, 0.6667, 0.1792], ["C", 0.8333, 0.1667, 0.1792], ["Si", 1.0, 0.5, 0.2207], ["Si", 0.1667, 0.8333, 0.2207], ["Si", 0.0, 0.0, 0.2207], ["Si", 0.1667, 0.3333, 0.2207], ["Si", 0.3333, 0.6667, 0.2207], ["Si", 0.3333, 0.1667, 0.2207], ["Si", 0.5, 0.5, 0.2207], ["Si", 0.6667, 0.8333, 0.2207], ["Si", 0.5, 1.0, 0.2207], ["Si", 0.6667, 0.3333, 0.2207], ["Si", 0.8333, 0.6667, 0.2207], ["Si", 0.8333, 0.1667, 0.2207], ["C", 0.1667, 0.6667, 0.2345], ["C", 0.3333, 0.0, 0.2345], ["C", 0.1667, 0.1667, 0.2345], ["C", 0.3333, 0.5, 0.2345], ["C", 0.5, 0.8333, 0.2345], ["C", 0.5, 0.3333, 0.2345], ["C", 0.6667, 0.6667, 0.2345], ["C", 0.8333, 0.0, 0.2345], ["C", 0.6667, 0.1667, 0.2345], ["C", 0.8333, 0.5, 0.2345], ["C", 0.0, 0.8333, 0.2345], ["C", 0.0, 0.3333, 0.2345], ["H", 0.1667, 0.6667, 0.2579], ["H", 0.3333, 0.0, 0.2579], ["H", 0.1667, 0.1667, 0.2579], ["H", 0.3333, 0.5, 0.2579], ["H", 0.5, 0.8333, 0.2579], ["H", 0.5, 0.3333, 0.2579], ["H", 0.6667, 0.6667, 0.2579], ["H", 0.8333, 0.0, 0.2579], ["H", 0.6667, 0.1667, 0.2579], ["H", 0.8333, 0.5, 0.2579], ["H", 0.0, 0.8333, 0.2579], ["H", 0.0, 0.3333, 0.2579], ["O", 0.0005, 0.9921, 0.9648], ["Y", 0.1701, 0.6129, 0.8025], ["Y", 0.9737, 0.4323, 0.8625], ["O", 0.684, 0.586, 0.6913], ["N", 0.0458, 0.7009, 0.7023], ["O", 0.5936, 0.8668, 0.84], ["Y", 0.6143, 0.8587, 0.7889], ["O", 0.9278, 0.7748, 0.9119], ["Y", 0.6831, 0.0397, 0.9332], ["N", 0.8731, 0.9915, 0.78], ["O", 0.3437, 0.6698, 0.6356], ["O", 0.3988, 0.405, 0.7514], ["N", 0.0644, 0.3087, 0.8901], ["Y", 0.6391, 0.5957, 0.7447], ["O", 0.6992, 0.4172, 0.7529], ["O", 0.2493, 0.5548, 0.7013], ["O", 0.8991, 0.7157, 0.7522], ["Y", 0.1974, 0.6812, 0.6678], ["N", 0.4208, 0.8666, 0.6877], ["N", 0.3278, 0.1761, 0.9628], ["N", 0.3161, 0.6311, 0.9592], ["O", 0.3405, 0.3265, 0.6913], ["O", 0.1769, 0.3808, 0.7912], ["Y", 0.5384, 0.3668, 0.6691], ["Ta", 0.4612, 0.62, 0.9381], ["O", 0.9786, 0.98, 0.6381], ["N", 0.6252, 0.6435, 0.7982], ["N", 0.4964, 0.9914, 0.9592], ["O", 0.1325, 0.0783, 0.8664], ["O", 0.9175, 0.9011, 0.7052], ["Y", 0.7891, 0.7986, 0.6661], ["O", 0.3367, 0.1768, 0.6381], ["Y", 0.3389, 0.9799, 0.7944], ["Ta", 0.9907, 0.6481, 0.938], ["Y", 0.3029, 0.4633, 0.8766], ["O", 0.6385, 0.339, 0.9619], ["O", 0.679, 0.106, 0.8041], ["Y", 0.6387, 0.6872, 0.848], ["N", 0.1477, 0.3195, 0.6412], ["Ta", 0.0484, 0.8527, 0.7241], ["Y", 0.9288, 0.5088, 0.7393], ["O", 0.1506, 0.8162, 0.9611], ["O", 0.149, 0.5766, 0.753], ["O", 0.4406, 0.2406, 0.8093], ["Y", 0.1671, 0.3882, 0.7389], ["N", 0.5173, 0.0325, 0.6368], ["Y", 0.3446, 0.0119, 0.6672], ["Y", 0.4003, 0.4223, 0.8007], ["Y", 0.6726, 0.3087, 0.7955], ["O", 0.6489, 0.8355, 0.6371], ["Y", 0.3294, 0.9993, 0.9344], ["O", 0.6855, 0.3593, 0.6369], ["O", 0.4783, 0.6902, 0.8944], ["O", 0.8652, 0.7974, 0.8445], ["Ta", 0.4649, 0.3359, 0.9418], ["O", 0.8445, 0.6823, 0.9632], ["N", 0.6726, 0.8254, 0.9568], ["N", 0.0091, 0.5044, 0.6412], ["N", 0.2127, 0.586, 0.8509], ["Y", 0.9351, 0.2186, 0.7958], ["O", 0.5083, 0.5052, 0.636], ["O", 0.1579, 0.3088, 0.9674], ["O", 0.4405, 0.0133, 0.8415], ["O", 0.869, 0.1471, 0.8473], ["O", 0.8112, 0.1403, 0.6351], ["Y", 0.3564, 0.1875, 0.7335], ["O", 0.8269, 0.3837, 0.6977], ["Y", 0.4465, 0.2208, 0.8598], ["O", 0.8535, 0.1917, 0.9619], ["O", 0.5934, 0.7821, 0.7405], ["Y", 0.1355, 0.1433, 0.6696], ["Ta", 0.8595, 0.868, 0.939], ["O", 0.4609, 0.4417, 0.8506], ["Y", 0.9301, 0.2816, 0.6696], ["N", 0.3611, 0.4275, 0.9202], ["Ta", 0.9819, 0.117, 0.8775], ["Y", 0.3727, 0.7534, 0.7341], ["Y", 0.9224, 0.8246, 0.7967], ["Y", 0.8642, 0.5484, 0.6665], ["O", 0.1755, 0.9624, 0.7571], ["N", 0.5282, 0.5215, 0.9647], ["N", 0.8913, 0.2664, 0.7499], ["Y", 0.3791, 0.8033, 0.8706], ["O", 0.463, 0.2214, 0.9079], ["O", 0.9233, 0.4337, 0.8111], ["O", 0.1219, 0.816, 0.818], ["O", 0.0457, 0.2145, 0.7047], ["O", 0.1788, 0.8403, 0.6375], ["Ta", 0.5938, 0.953, 0.6634], ["Y", 0.3343, 0.4919, 0.6636], ["O", 0.1994, 0.0205, 0.7011], ["O", 0.6776, 0.2736, 0.8503], ["Y", 0.857, 0.041, 0.7317], ["O", 0.4969, 0.1891, 0.6977], ["N", 0.3799, 0.8057, 0.7823], ["Y", 0.0854, 0.4003, 0.938], ["N", 0.0091, 0.566, 0.9028], ["N", 0.7344, 0.0673, 0.6927], ["O", 0.6021, 0.0271, 0.8877], ["O", 0.2566, 0.8869, 0.8922], ["Ta", 0.6483, 0.0767, 0.8474], ["O", 0.4947, 0.1266, 0.7585], ["Y", 0.6688, 0.1962, 0.725], ["N", 0.9846, 0.5089, 0.9638], ["O", 0.8327, 0.6807, 0.6346], ["N", 0.8606, 0.9941, 0.908], ["Y", 0.0602, 0.8293, 0.8675]]}, "structure_after_r2scan": {"lattice_angstrom": [[9.228, 5.328, 0.0], [-9.228, 5.328, 0.0], [0.0, 0.0, 45.64]], "sites_fractional": [["Si", 0.0028, 0.4992, 0.6031], ["Si", 0.1691, 0.8339, 0.6013], ["Si", 0.996, 0.9956, 0.6017], ["Si", 0.1608, 0.329, 0.6035], ["Si", 0.3351, 0.667, 0.5997], ["Si", 0.3338, 0.1684, 0.6014], ["Si", 0.5013, 0.4999, 0.5999], ["Si", 0.663, 0.8331, 0.5993], ["Si", 0.5037, 0.0082, 0.5999], ["Si", 0.6724, 0.3378, 0.6009], ["Si", 0.8351, 0.6686, 0.5988], ["Si", 0.8294, 0.1626, 0.5998], ["C", 0.1676, 0.6668, 0.5874], ["C", 0.3332, 0.002, 0.5872], ["C", 0.1645, 0.1645, 0.5884], ["C", 0.3317, 0.4972, 0.5875], ["C", 0.4999, 0.8365, 0.5866], ["C", 0.5016, 0.3332, 0.5873], ["C", 0.6663, 0.6679, 0.5865], ["C", 0.832, 0.9969, 0.5866], ["C", 0.6689, 0.1711, 0.5859], ["C", 0.8374, 0.5027, 0.587], ["C", 0.0027, 0.8345, 0.587], ["C", 0.9982, 0.3315, 0.5877], ["Si", 0.1662, 0.6663, 0.5458], ["Si", 0.3331, 0.0003, 0.5455], ["Si", 0.166, 0.1662, 0.5462], ["Si", 0.3321, 0.4986, 0.5458], ["Si", 0.5, 0.834, 0.5451], ["Si", 0.5001, 0.3328, 0.5456], ["Si", 0.6663, 0.667, 0.545], ["Si", 0.8333, 0.9993, 0.5452], ["Si", 0.6672, 0.168, 0.5451], ["Si", 0.8345, 0.5001, 0.5455], ["Si", 0.0011, 0.8339, 0.5454], ["Si", 0.9999, 0.3334, 0.546], ["C", 0.1667, 0.5, 0.5316], ["C", 0.3333, 0.8333, 0.5316], ["C", 0.1667, 1.0, 0.5316], ["C", 0.3333, 0.3333, 0.5316], ["C", 0.5, 0.6667, 0.5316], ["C", 0.5, 0.1667, 0.5316], ["C", 0.6667, 0.5, 0.5316], ["C", 0.8333, 0.8333, 0.5316], ["C", 0.6667, 1.0, 0.5316], ["C", 0.8333, 0.3333, 0.5316], ["C", 0.0, 0.6667, 0.5316], ["C", 0.0, 0.1667, 0.5316], ["Si", 0.1667, 0.5, 0.4901], ["Si", 0.3333, 0.8333, 0.4901], ["Si", 0.1667, 1.0, 0.4901], ["Si", 0.3333, 0.3333, 0.4901], ["Si", 0.5, 0.6667, 0.4901], ["Si", 0.5, 0.1667, 0.4901], ["Si", 0.6667, 0.5, 0.4901], ["Si", 0.8333, 0.8333, 0.4901], ["Si", 0.6667, 1.0, 0.4901], ["Si", 0.8333, 0.3333, 0.4901], ["Si", 0.0, 0.6667, 0.4901], ["Si", 0.0, 0.1667, 0.4901], ["C", 0.1667, 0.6667, 0.4763], ["C", 0.3333, 0.0, 0.4763], ["C", 0.1667, 0.1667, 0.4763], ["C", 0.3333, 0.5, 0.4763], ["C", 0.5, 0.8333, 0.4763], ["C", 0.5, 0.3333, 0.4763], ["C", 0.6667, 0.6667, 0.4763], ["C", 0.8333, 0.0, 0.4763], ["C", 0.6667, 0.1667, 0.4763], ["C", 0.8333, 0.5, 0.4763], ["C", 0.0, 0.8333, 0.4763], ["C", 0.0, 0.3333, 0.4763], ["Si", 0.1667, 0.6667, 0.4349], ["Si", 0.3333, 0.0, 0.4349], ["Si", 0.1667, 0.1667, 0.4349], ["Si", 0.3333, 0.5, 0.4349], ["Si", 0.5, 0.8333, 0.4349], ["Si", 0.5, 0.3333, 0.4349], ["Si", 0.6667, 0.6667, 0.4349], ["Si", 0.8333, 0.0, 0.4349], ["Si", 0.6667, 0.1667, 0.4349], ["Si", 0.8333, 0.5, 0.4349], ["Si", 0.0, 0.8333, 0.4349], ["Si", 0.0, 0.3333, 0.4349], ["C", 1.0, 0.5, 0.4213], ["C", 0.1667, 0.8333, 0.4213], ["C", 0.0, 0.0, 0.4213], ["C", 0.1667, 0.3333, 0.4213], ["C", 0.3333, 0.6667, 0.4213], ["C", 0.3333, 0.1667, 0.4213], ["C", 0.5, 0.5, 0.4213], ["C", 0.6667, 0.8333, 0.4213], ["C", 0.5, 1.0, 0.4213], ["C", 0.6667, 0.3333, 0.4213], ["C", 0.8333, 0.6667, 0.4213], ["C", 0.8333, 0.1667, 0.4213], ["Si", 1.0, 0.5, 0.3798], ["Si", 0.1667, 0.8333, 0.3798], ["Si", 0.0, 0.0, 0.3798], ["Si", 0.1667, 0.3333, 0.3798], ["Si", 0.3333, 0.6667, 0.3798], ["Si", 0.3333, 0.1667, 0.3798], ["Si", 0.5, 0.5, 0.3798], ["Si", 0.6667, 0.8333, 0.3798], ["Si", 0.5, 1.0, 0.3798], ["Si", 0.6667, 0.3333, 0.3798], ["Si", 0.8333, 0.6667, 0.3798], ["Si", 0.8333, 0.1667, 0.3798], ["C", 0.1667, 0.6667, 0.366], ["C", 0.3333, 0.0, 0.366], ["C", 0.1667, 0.1667, 0.366], ["C", 0.3333, 0.5, 0.366], ["C", 0.5, 0.8333, 0.366], ["C", 0.5, 0.3333, 0.366], ["C", 0.6667, 0.6667, 0.366], ["C", 0.8333, 0.0, 0.366], ["C", 0.6667, 0.1667, 0.366], ["C", 0.8333, 0.5, 0.366], ["C", 0.0, 0.8333, 0.366], ["C", 0.0, 0.3333, 0.366], ["H", 0.1667, 0.6667, 0.3425], ["H", 0.3333, 0.0, 0.3425], ["H", 0.1667, 0.1667, 0.3425], ["H", 0.3333, 0.5, 0.3425], ["H", 0.5, 0.8333, 0.3425], ["H", 0.5, 0.3333, 0.3425], ["H", 0.6667, 0.6667, 0.3425], ["H", 0.8333, 0.0, 0.3425], ["H", 0.6667, 0.1667, 0.3425], ["H", 0.8333, 0.5, 0.3425], ["H", 0.0, 0.8333, 0.3425], ["H", 0.0, 0.3333, 0.3425], ["Si", 0.9963, 0.4992, 0.0007], ["Si", 0.1648, 0.8294, 0.9992], ["Si", 0.0016, 0.0009, 0.0019], ["Si", 0.1667, 0.329, 0.0022], ["Si", 0.3293, 0.6588, 0.9978], ["Si", 0.3305, 0.1667, 0.0005], ["Si", 0.5036, 0.5024, 0.0018], ["Si", 0.666, 0.8316, 0.9976], ["Si", 0.4994, 0.9974, 0.9965], ["Si", 0.6607, 0.3327, 0.998], ["Si", 0.8322, 0.6658, 0.0003], ["Si", 0.8374, 0.1734, 0.9984], ["C", 0.1666, 0.6657, 0.013], ["C", 0.3319, 0.9975, 0.0121], ["C", 0.1655, 0.1631, 0.0155], ["C", 0.3337, 0.4986, 0.0143], ["C", 0.4983, 0.8297, 0.0114], ["C", 0.4982, 0.3322, 0.0144], ["C", 0.6702, 0.6709, 0.014], ["C", 0.8321, 0.0011, 0.0121], ["C", 0.666, 0.167, 0.0117], ["C", 0.8285, 0.4982, 0.0133], ["C", 0.0002, 0.8317, 0.0135], ["C", 0.0004, 0.3349, 0.0143], ["Si", 0.1674, 0.6667, 0.0548], ["Si", 0.3331, 0.9992, 0.0544], ["Si", 0.1667, 0.1659, 0.056], ["Si", 0.3334, 0.5002, 0.0553], ["Si", 0.4999, 0.8325, 0.0539], ["Si", 0.4997, 0.3328, 0.0553], ["Si", 0.6676, 0.6681, 0.0552], ["Si", 0.8322, 0.0, 0.0545], ["Si", 0.6664, 0.1668, 0.054], ["Si", 0.8317, 0.4991, 0.0549], ["Si", 0.0003, 0.8328, 0.0552], ["Si", 0.9995, 0.3335, 0.0553], ["C", 0.1667, 0.5, 0.0688], ["C", 0.3333, 0.8333, 0.0688], ["C", 0.1667, 1.0, 0.0688], ["C", 0.3333, 0.3333, 0.0688], ["C", 0.5, 0.6667, 0.0688], ["C", 0.5, 0.1667, 0.0688], ["C", 0.6667, 0.5, 0.0688], ["C", 0.8333, 0.8333, 0.0688], ["C", 0.6667, 1.0, 0.0688], ["C", 0.8333, 0.3333, 0.0688], ["C", 0.0, 0.6667, 0.0688], ["C", 0.0, 0.1667, 0.0688], ["Si", 0.1667, 0.5, 0.1103], ["Si", 0.3333, 0.8333, 0.1103], ["Si", 0.1667, 1.0, 0.1103], ["Si", 0.3333, 0.3333, 0.1103], ["Si", 0.5, 0.6667, 0.1103], ["Si", 0.5, 0.1667, 0.1103], ["Si", 0.6667, 0.5, 0.1103], ["Si", 0.8333, 0.8333, 0.1103], ["Si", 0.6667, 1.0, 0.1103], ["Si", 0.8333, 0.3333, 0.1103], ["Si", 0.0, 0.6667, 0.1103], ["Si", 0.0, 0.1667, 0.1103], ["C", 0.1667, 0.6667, 0.1242], ["C", 0.3333, 0.0, 0.1242], ["C", 0.1667, 0.1667, 0.1242], ["C", 0.3333, 0.5, 0.1242], ["C", 0.5, 0.8333, 0.1242], ["C", 0.5, 0.3333, 0.1242], ["C", 0.6667, 0.6667, 0.1242], ["C", 0.8333, 0.0, 0.1242], ["C", 0.6667, 0.1667, 0.1242], ["C", 0.8333, 0.5, 0.1242], ["C", 0.0, 0.8333, 0.1242], ["C", 0.0, 0.3333, 0.1242], ["Si", 0.1667, 0.6667, 0.1655], ["Si", 0.3333, 0.0, 0.1655], ["Si", 0.1667, 0.1667, 0.1655], ["Si", 0.3333, 0.5, 0.1655], ["Si", 0.5, 0.8333, 0.1655], ["Si", 0.5, 0.3333, 0.1655], ["Si", 0.6667, 0.6667, 0.1655], ["Si", 0.8333, 0.0, 0.1655], ["Si", 0.6667, 0.1667, 0.1655], ["Si", 0.8333, 0.5, 0.1655], ["Si", 0.0, 0.8333, 0.1655], ["Si", 0.0, 0.3333, 0.1655], ["C", 1.0, 0.5, 0.1792], ["C", 0.1667, 0.8333, 0.1792], ["C", 0.0, 0.0, 0.1792], ["C", 0.1667, 0.3333, 0.1792], ["C", 0.3333, 0.6667, 0.1792], ["C", 0.3333, 0.1667, 0.1792], ["C", 0.5, 0.5, 0.1792], ["C", 0.6667, 0.8333, 0.1792], ["C", 0.5, 1.0, 0.1792], ["C", 0.6667, 0.3333, 0.1792], ["C", 0.8333, 0.6667, 0.1792], ["C", 0.8333, 0.1667, 0.1792], ["Si", 1.0, 0.5, 0.2207], ["Si", 0.1667, 0.8333, 0.2207], ["Si", 0.0, 0.0, 0.2207], ["Si", 0.1667, 0.3333, 0.2207], ["Si", 0.3333, 0.6667, 0.2207], ["Si", 0.3333, 0.1667, 0.2207], ["Si", 0.5, 0.5, 0.2207], ["Si", 0.6667, 0.8333, 0.2207], ["Si", 0.5, 1.0, 0.2207], ["Si", 0.6667, 0.3333, 0.2207], ["Si", 0.8333, 0.6667, 0.2207], ["Si", 0.8333, 0.1667, 0.2207], ["C", 0.1667, 0.6667, 0.2345], ["C", 0.3333, 0.0, 0.2345], ["C", 0.1667, 0.1667, 0.2345], ["C", 0.3333, 0.5, 0.2345], ["C", 0.5, 0.8333, 0.2345], ["C", 0.5, 0.3333, 0.2345], ["C", 0.6667, 0.6667, 0.2345], ["C", 0.8333, 0.0, 0.2345], ["C", 0.6667, 0.1667, 0.2345], ["C", 0.8333, 0.5, 0.2345], ["C", 0.0, 0.8333, 0.2345], ["C", 0.0, 0.3333, 0.2345], ["H", 0.1667, 0.6667, 0.2579], ["H", 0.3333, 0.0, 0.2579], ["H", 0.1667, 0.1667, 0.2579], ["H", 0.3333, 0.5, 0.2579], ["H", 0.5, 0.8333, 0.2579], ["H", 0.5, 0.3333, 0.2579], ["H", 0.6667, 0.6667, 0.2579], ["H", 0.8333, 0.0, 0.2579], ["H", 0.6667, 0.1667, 0.2579], ["H", 0.8333, 0.5, 0.2579], ["H", 0.0, 0.8333, 0.2579], ["H", 0.0, 0.3333, 0.2579], ["O", 0.0033, 0.9936, 0.9652], ["Y", 0.1747, 0.6051, 0.8025], ["Y", 0.9777, 0.432, 0.8623], ["O", 0.6853, 0.5816, 0.6914], ["N", 0.0502, 0.7002, 0.7023], ["O", 0.5975, 0.8607, 0.8401], ["Y", 0.6186, 0.8534, 0.7888], ["O", 0.9371, 0.784, 0.9123], ["Y", 0.684, 0.04, 0.9334], ["N", 0.8819, 0.9863, 0.7797], ["O", 0.3453, 0.6682, 0.6356], ["O", 0.4048, 0.4028, 0.7515], ["N", 0.0657, 0.3085, 0.8897], ["Y", 0.6449, 0.5925, 0.7445], ["O", 0.7033, 0.4136, 0.7528], ["O", 0.2513, 0.552, 0.7012], ["O", 0.9053, 0.7107, 0.7529], ["Y", 0.1978, 0.6774, 0.6673], ["N", 0.424, 0.8617, 0.6875], ["N", 0.3285, 0.1741, 0.9627], ["N", 0.3185, 0.6299, 0.9597], ["O", 0.342, 0.3254, 0.6915], ["O", 0.1822, 0.3763, 0.7912], ["Y", 0.5374, 0.3625, 0.6685], ["Ta", 0.4622, 0.6187, 0.9386], ["O", 0.9799, 0.9796, 0.6382], ["N", 0.6292, 0.6388, 0.7982], ["N", 0.4978, 0.9917, 0.9593], ["O", 0.1381, 0.0796, 0.8669], ["O", 0.9194, 0.8954, 0.7057], ["Y", 0.7942, 0.798, 0.6661], ["O", 0.3373, 0.1731, 0.6383], ["Y", 0.3436, 0.973, 0.7941], ["Ta", 0.9917, 0.6488, 0.9382], ["Y", 0.3058, 0.4577, 0.8766], ["O", 0.6396, 0.341, 0.9623], ["O", 0.6844, 0.0985, 0.8037], ["Y", 0.6409, 0.6803, 0.8479], ["N", 0.1507, 0.3195, 0.6413], ["Ta", 0.0524, 0.8498, 0.7245], ["Y", 0.9338, 0.5062, 0.7393], ["O", 0.1526, 0.8171, 0.9612], ["O", 0.1535, 0.5707, 0.753], ["O", 0.4445, 0.2333, 0.8087], ["Y", 0.1719, 0.3839, 0.7384], ["N", 0.5164, 0.03, 0.6371], ["Y", 0.3467, 0.0076, 0.6676], ["Y", 0.4051, 0.4156, 0.8005], ["Y", 0.6771, 0.2999, 0.7947], ["O", 0.6498, 0.8301, 0.6373], ["Y", 0.3312, 0.9979, 0.9342], ["O", 0.686, 0.3562, 0.6369], ["O", 0.4811, 0.6867, 0.8943], ["O", 0.8672, 0.7883, 0.8452], ["Ta", 0.4647, 0.3334, 0.9418], ["O", 0.8453, 0.6808, 0.963], ["N", 0.6742, 0.8254, 0.9571], ["N", 0.0092, 0.5001, 0.641], ["N", 0.2165, 0.5816, 0.8509], ["Y", 0.9403, 0.2127, 0.7956], ["O", 0.5094, 0.503, 0.6359], ["O", 0.1593, 0.3081, 0.9676], ["O", 0.445, 0.0061, 0.8406], ["O", 0.8712, 0.1412, 0.8474], ["O", 0.8093, 0.1371, 0.635], ["Y", 0.3628, 0.1843, 0.7338], ["O", 0.8365, 0.3821, 0.6978], ["Y", 0.4447, 0.2079, 0.8595], ["O", 0.8524, 0.1905, 0.9622], ["O", 0.5985, 0.7802, 0.7406], ["Y", 0.1394, 0.1415, 0.6693], ["Ta", 0.8628, 0.8714, 0.9393], ["O", 0.4616, 0.4327, 0.8503], ["Y", 0.934, 0.2783, 0.6686], ["N", 0.3607, 0.4252, 0.9206], ["Ta", 0.9867, 0.1165, 0.8777], ["Y", 0.3761, 0.7486, 0.7339], ["Y", 0.9275, 0.8183, 0.7974], ["Y", 0.8639, 0.5427, 0.6661], ["O", 0.1854, 0.958, 0.7569], ["N", 0.5274, 0.5195, 0.9648], ["N", 0.8921, 0.2605, 0.7505], ["Y", 0.3833, 0.8, 0.8698], ["O", 0.467, 0.223, 0.9078], ["O", 0.928, 0.4281, 0.8111], ["O", 0.1257, 0.8114, 0.8182], ["O", 0.0474, 0.2104, 0.7047], ["O", 0.1789, 0.8382, 0.6377], ["Ta", 0.5956, 0.9503, 0.6627], ["Y", 0.3384, 0.492, 0.6634], ["O", 0.2026, 0.0195, 0.7016], ["O", 0.6789, 0.2673, 0.8495], ["Y", 0.8594, 0.0369, 0.7315], ["O", 0.501, 0.1884, 0.6977], ["N", 0.3845, 0.7972, 0.7828], ["Y", 0.0824, 0.3916, 0.9382], ["N", 0.0073, 0.5754, 0.9013], ["N", 0.7362, 0.0609, 0.6925], ["O", 0.6063, 0.0254, 0.8874], ["O", 0.2686, 0.8964, 0.8908], ["Ta", 0.6531, 0.0722, 0.8471], ["O", 0.5023, 0.1217, 0.7583], ["Y", 0.6746, 0.1936, 0.7243], ["N", 0.9902, 0.5096, 0.9633], ["O", 0.8341, 0.6778, 0.6347], ["N", 0.8688, 0.0033, 0.9094], ["Y", 0.063, 0.8214, 0.8684]]}, "definitions": "The barrier for holes is the channel's valence edge less the insulator's, and that for electrons is the insulator's conduction edge less the channel's. By our own rule, the glass's valence edge passes over one filled level for every 20 anions, which in oxides usually puts it 0.2 to 0.7 eV under the highest, and with nitrogen can put it further. Its conduction edge passes over up to as many empty levels that are spread over fewer than ten atoms.", "run_times": ["r²SCAN and HSE06 on the channel's crystal (8 atoms): 8 s on 16 vCPUs (Intel Xeon).", "melt, quench and vibrations of the glass with PET-MAD, 6 runs (99 atoms): 2,468 to 2,972 s each on 4 vCPUs (AMD EPYC).", "r²SCAN relaxation of the glass in the DFT code, 6 runs (99 atoms): 147 to 1,969 s each on 16 vCPUs (AMD EPYC, Intel Xeon).", "levels of the glass in the DFT code, once with HSE06 and twice with dielectric-dependent PBE0, 6 runs (99 atoms): 269 to 788 s each on 16 vCPUs (Intel Xeon).", "melt and quench of the insulator on the channel with PET-MAD, 10 runs (275 atoms): 1,098 to 1,495 s each on 16 vCPUs (AMD EPYC).", "r²SCAN relaxation of the stack in the DFT code, 10 runs (371 atoms): 267 to 527 s each on 16 vCPUs (AMD EPYC, Intel Xeon)."]}